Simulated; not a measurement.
{"formula": "CoP3", "space_group": "Im-3", "property": "the elastic constants, and the bulk, shear and Young's moduli", "method": {"name": "small strains, starting from the crystal as relaxed in vdW-DF2", "program": "VASP 6.6.1", "run_in": "vdW-DF2", "as_run": ["VASP strained the relaxed crystal, in vdW-DF2."], "in_general": "The cell is strained slightly along each independent direction, its atoms are relaxed, and the elastic constants are read from the stresses, in the ground state's own method and magnetic order. The moduli are Hill's means for a dense polycrystal at 0 K. They say how a perfect crystal gives at first, and nothing of when it yields or breaks. Our DFT code, VASP or ABINIT gives the forces and stresses, and our own scripts fit the constants to them. Outside our DFT code they also relax the atoms, and they correct VASP's stress for its cutoff."}, "notes": ["VASP strained the relaxed crystal, in vdW-DF2."], "values": {"bulk_modulus_in_GPa": 109, "shear_modulus_in_GPa": 101, "Young's_modulus_in_GPa": 231}, "structure": {"cell": {"a": 7.974}, "sites": [["Co", "8c", 0.25, 0.25, 0.25], ["P", "24g", 0, 0.1431, 0.3484]], "relaxed_in": "vdW-DF2", "starting_structure": "a measured one from the Crystallography Open Database"}, "notes_on_the_results": {"notes": ["Elastic constants in GPa (atoms relaxed under strains of about 2%): C₁₁ = 252, C₁₂ = 38.1, C₄₄ = 96.6.", "A polycrystal, by Hill's mean: bulk modulus 109 GPa, shear modulus 101 GPa, Young's modulus 231 GPa, Poisson's ratio 0.15."]}, "run_times": {"this_calculation": ["The learned potential PET-OMat, finite-difference Hessian to precondition DFT's relaxation, 2 runs (16 atoms): 11 s each on 4 vCPUs (Intel Xeon).", "VASP, vdW-DF2 relaxation in a fixed cell for the elastic constants, 2 runs (16 atoms, 9×9×9 k-mesh, 3 steps): 14 to 16 min each on 32 vCPUs (Intel Xeon).", "Together these used 16 vCPU-hours."]}}